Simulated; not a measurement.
{"formula": "LiInSi2O6", "space_group": "C2/c", "property": "electronic permittivity and Born charges", "method": {"name": "HSE06 perturbation theory, with the ions held, on the structure from r²SCAN", "program": "dft", "known_error": "In our tests of HSE06 on 19 crystals without moments, the electronic permittivity was typically 2% from the measured one, and at worst 35% too low."}, "notes": ["The indices and the reflectance, at normal incidence, hold well below the gap and above the vibrations, and the polarisability is by Clausius and Mossotti's relation. A single permittivity is a mean over directions, and the single index and the reflectance follow from the mean electronic permittivity. The principal indices are listed lowest first, and the birefringence is their spread.", "Tensors have x along a and y in the plane of a and b, and a Born tensor is that of the atom at its site's listed position, with a row for each direction of the field. An element's sites are numbered in the structure's order.", "The structure's stability wasn't tested in HSE06.", "The remaining notes are on the crystal's structure and ground state.", "The gap in r²SCAN is typically 20 to 30% too narrow, by our tests."], "structure": {"cell": {"a": 9.813, "b": 9.103, "c": 5.392, "beta": 110.57}, "sites": [["Li", "4e", 0, 0.242, 0.25], ["In", "4e", 0, 0.8918, 0.25], ["Si", "8f", 0.1979, 0.4151, 0.7192], ["O", "8f", 0.1229, 0.083, 0.1641], ["O", "8f", 0.1267, 0.2569, 0.6304], ["O", "8f", 0.1466, 0.4805, 0.9554]], "relaxed_in": "r²SCAN", "starting_structure": "a measured one from the Crystallography Open Database"}, "values": {"electronic_permittivity": 2.84, "refractive_index": 1.68, "principal_refractive_indices": [1.675, 1.682, 1.696], "birefringence": 0.021, "reflectance_below_the_gap": 0.065, "electronic_polarisability_Å3_per_formula_unit": 10.2, "electronic_permittivity_tensor": [[2.82, 0, -0.03], [0, 2.83, 0], [-0.03, 0, 2.86]], "born_charges_e": [{"site": "Li", "mean": 1.1, "tensor": [[1.02, 0, 0.02], [0, 1.08, 0], [0.03, 0, 1.2]]}, {"site": "In", "mean": 3.3, "tensor": [[3.28, 0, -0.1], [0, 3.37, 0], [-0.11, 0, 3.24]]}, {"site": "Si", "mean": 3.35, "tensor": [[3.33, 0.46, 0.01], [0.19, 3.24, 0.32], [0.02, 0, 3.49]]}, {"site": "O1", "mean": -1.9, "tensor": [[-2.25, -0.25, -0.3], [-0.2, -1.53, 0.11], [-0.29, 0.14, -1.93]]}, {"site": "O2", "mean": -1.82, "tensor": [[-1.7, -0.7, -0.02], [-0.62, -2.3, -0.2], [-0.01, -0.13, -1.45]]}, {"site": "O3", "mean": -1.83, "tensor": [[-1.53, 0.27, 0.35], [0.24, -1.64, -0.72], [0.32, -0.78, -2.33]]}]}, "ground_state": {"method": "r²SCAN", "program": "dft", "energy_above_hull_meV_per_atom": 0, "magnetic_order": "none"}, "run_times": {"this_property": ["HSE06 single point (20 atoms, 12 k-points): 8 s on 16 vCPUs (AMD EPYC).", "HSE06 DFPT permittivity and Born charges with their ground state (20 atoms, 12 k-points, further k-points of its own for the field's response): 44 s on 16 vCPUs (AMD EPYC).", "Together these used 14 vCPU-minutes."]}}